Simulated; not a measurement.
{"formula": "Cs2CdGe3Se8", "space_group": "P2_12_12_1", "property": "relaxed structure and ground state", "method": {"name": "revPBE+D3", "program": "dft", "in_general": "The crystal is relaxed with density functional theory in a plane-wave PAW code, using revPBE+D3, with spin. That is revPBE, a GGA functional, with the D3(BJ) correction for dispersion forces. DFT starts from a learned potential's guess (PET-MAD or PET-OMat) where that lies near the starting structure, and from the starting structure too where the guess goes far. A few collinear magnetic orders are tried wherever a moment survives, and the relaxation keeps the starting symmetry unless such an order lowers it. All this is at 0 K, for perfectly ordered crystals, without zero-point energy, spin–orbit coupling or a Hubbard U."}, "structure": {"cell": {"a": 7.699, "b": 12.38, "c": 17.797}, "sites": [["Cs", "4a", 0.2389, 0.1817, 0.3462], ["Cs", "4a", 0.2447, 0.1181, 0.9503], ["Cd", "4a", 0.0186, 0.0035, 0.6538], ["Ge", "4a", 0.0166, 0.5245, 0.3458], ["Ge", "4a", 0.2407, 0.5544, 0.6749], ["Ge", "4a", 0.2383, 0.5701, 0.0176], ["Se", "4a", 0.0083, 0.9034, 0.2622], ["Se", "4a", -0.0009, 0.3933, 0.4481], ["Se", "4a", 0.0088, 0.1314, 0.7736], ["Se", "4a", 0.0198, 0.1345, 0.5354], ["Se", "4a", 0.228, 0.3633, 0.6448], ["Se", "4a", 0.225, 0.1396, 0.1502], ["Se", "4a", 0.2293, 0.3795, 0.047], ["Se", "4a", 0.2401, 0.364, 0.8392]], "relaxed_in": "revPBE+D3", "starting_structure": "a measured one from the Crystallography Open Database", "before_relaxation": {"space_group": "P2_12_12_1", "cell": {"a": 7.705, "b": 12.682, "c": 17.821}, "sites": [["Cs", "4a", 0.2319, 0.1877, 0.3469], ["Cs", "4a", 0.2455, 0.1227, 0.9483], ["Cd", "4a", 0.0206, 0.0009, 0.6529], ["Ge", "4a", 0.0205, 0.527, 0.3455], ["Ge", "4a", 0.2355, 0.5508, 0.6759], ["Ge", "4a", 0.2397, 0.5618, 0.0166], ["Se", "4a", 0.002, 0.9136, 0.2626], ["Se", "4a", 0.0029, 0.4026, 0.4477], ["Se", "4a", 0.0079, 0.1244, 0.7716], ["Se", "4a", 0.0149, 0.1254, 0.5337], ["Se", "4a", 0.2187, 0.3691, 0.6398], ["Se", "4a", 0.2219, 0.1349, 0.1502], ["Se", "4a", 0.2316, 0.3803, 0.0514], ["Se", "4a", 0.2381, 0.3667, 0.8421]]}}, "values": {"volume_Å3_per_atom": 30.29, "density_g_per_cm3": 4.81, "formation_energy_eV_per_atom": -0.601, "band_gap_eV": 1.4, "least_direct_gap_eV": 1.45, "magnetic_order": "none"}, "measured": ["Measured at an unlisted temperature: a = 7.705 Å, b = 12.682 Å and c = 17.821 Å (Morris et al., Chemistry of Materials, 2013; COD 4001810). The relaxed volume is 2.6% smaller. In the measured cell, the relaxed fractional coordinates put every atom within 0.14 Å of its measured place. One Cs atom's nearest Cs in the measured crystal lies at 4.33 Å, and in the relaxed one those two lie 4.15 Å apart. Either the calculation or the measurement may be at fault, since published coordinates are often much less sure than the cell."], "notes_on_the_results": {"notes": ["Relaxed Cs₂CdGe₃Se₈: space group P2_12_12_1, 56 atoms in the primitive cell, 30.29 Å³ per atom, 4.81 g/cm³", "Neighbours: Cs1 has 10 Se at 3.53 to 4.28 Å and 1 Cs at 4.15 Å [1 more Se at 4.52 Å]. Cs2 has 9 Se at 3.57 to 3.97 Å. Cd has 4 Se (1 at 2.64, 1 at 2.65 and 2 at 2.66 Å) [CdSe₄ tetrahedron, angles 97 to 116°]. Ge1, Ge2 and Ge3 have 4 Se at 2.33 to 2.45 Å [GeSe₄ tetrahedron, angles 97 to 118°]. Se1 and Se7 have 2 Ge at 2.40 to 2.45 Å (83 to 100° apart) and 3 Cs at 3.67 to 4.15 Å. Se2 has 2 Ge at 2.41 and 2.44 Å (102° apart) and 3 Cs (1 at 3.68, 1 at 3.81 and 1 at 4.28 Å). Se3 and Se6 have 1 Ge at 2.33 to 2.34 Å, 1 Cd at 2.65 to 2.66 Å (Ge–Se–Cd 95 to 101°) and 2 Cs at 3.53 to 3.77 Å. Se4 has 1 Ge at 2.34 Å, 1 Cd at 2.66 Å (Ge–Se–Cd 96°) and 3 Cs (1 at 3.78, 1 at 3.81 and 1 at 3.92 Å). Se5 has 2 Ge at 2.42 and 2.43 Å (83° apart) and 2 Cs at 3.81 and 3.98 Å. Se8 has 1 Ge at 2.33 Å, 1 Cd at 2.64 Å (Ge–Se–Cd 103°) and 1 Cs at 3.63 Å. The shortest Ge–Ge distance is 3.20 Å and Cd–Ge 3.70 Å.", "Formation energy: −0.601 eV per atom, from bcc Cs (space group Im-3m), hcp Cd (space group P6_3/mmc), Ge (space group Fd-3m) and trigonal Se (space group P3_121).", "Magnetism: no moments survive from a start with parallel spins.", "Band gap (revPBE+D3): 1.40 eV, indirect, from a point near k = (0, 0.31, 0) to Γ. At their nearest, the two edges' k-points lie 0.16 Å⁻¹ apart. The least direct gap is 1.45 eV, at Γ. Here k is in the reciprocal axes of the conventional cell."]}, "run_times": {"this_calculation": ["The learned potential PET-MAD, first guess at the structure, which DFT may not use (56 atoms): 22 s on 4 vCPUs (AMD EPYC).", "revPBE+D3 single point, 2 runs (56 atoms): 59 s (45 k-points) and 2.5 min (6 k-points, spin-polarised) on 16 vCPUs.", "revPBE+D3 relaxation (56 atoms, 6 k-points, 8 steps): 66 s on 16 vCPUs (AMD EPYC).", "revPBE+D3 single point with band energies, 2 runs (56 atoms, 8 k-points): 83 s (bands at 13 k-points) and 2.0 min (bands at 28 k-points) on 16 vCPUs.", "s-dftd3, D3 dispersion energies at several volumes (56 atoms): 1 s on 4 vCPUs (AMD EPYC).", "Together these used 2.2 vCPU-hours."]}}